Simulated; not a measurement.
{"formula": "Sr2PtAg", "space_group": "P2_1/m", "property": "plasma frequency and Fermi velocity", "method": {"name": "r²SCAN", "program": "The DFT code and BoltzTraP2 26.3.1", "known_error": "In our tests on 28 metals, its plasma frequencies missed the measured ones by 13% in the median and were mostly too high, most of all in the magnets Fe and FeSn, at 1.7 and 2.6 times the measured."}, "notes": ["BoltzTraP2 interpolated the bands from 668 irreducible k-points. The sums over the Fermi surface are at 300 K, without spin–orbit coupling. The plasma frequency is Drude's, unscreened. All electrons are taken to have one mean free path λ, which isn't calculated. Correlations that make electrons heavier are left out."], "structure": {"cell": {"a": 6.189, "b": 4.585, "c": 8.604, "beta": 110.8}, "sites": [["Sr", "2e", 0.2132, 0.25, 0.4382], ["Sr", "2e", 0.2314, 0.25, 0.9221], ["Pt", "2e", 0.6394, 0.25, 0.2856], ["Ag", "2e", 0.6505, 0.25, 0.7838]], "relaxed_in": "r²SCAN", "starting_structure": "a calculated one from the Open Quantum Materials Database"}, "values": {"plasma_frequency_eV": 3.57, "rms_fermi_velocity_1e5_m_per_s": 6.03, "resistivity_times_mean_free_path_1e-16_ohm_m2": 25.1, "lowest_plasma_frequency_eV": 2.93, "highest_plasma_frequency_eV": 4.13, "resistivity_times_mean_free_path_along_best_axis_1e-16_ohm_m2": 19.5, "resistivity_times_mean_free_path_along_worst_axis_1e-16_ohm_m2": 36.9}, "ground_state": {"method": "r²SCAN", "program": "dft", "energy_above_hull_meV_per_atom": 0, "magnetic_order": "none"}, "notes_on_the_results": {"notes": ["The plasma frequency is 4.13 eV along b, 3.54 at 3° from c and 2.93 at 3° from the normal to the bc plane, with a root mean square of 3.57. On their own k-mesh, these sums have 0.38 states per eV and atom at the Fermi level.", "The resistivity times λ is 19.5 × 10⁻¹⁶ Ω m² along b, 24.4 at 4° from c and 36.9 at 4° from the normal to the bc plane, with a harmonic mean of 25.1."]}, "run_times": {"this_property": ["r²SCAN single point with band energies, 5 runs (8 atoms, 200 k-points): from 14 s (bands at 320 k-points) to 21 s (bands at 668 k-points) on 16 vCPUs (AMD EPYC), summing to 81 s.", "BoltzTraP2, band interpolation and Boltzmann transport, 3 runs (8 atoms, 4 bands): from 5 s (98 irreducible k-points) to 5 s (668 irreducible k-points) on 4 vCPUs (AMD EPYC), summing to 15 s.", "Together these used 23 vCPU-minutes."]}}